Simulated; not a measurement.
{"formula": "Li2ZnGe", "space_group": "F-43m", "property": "relaxed structure and ground state", "method": {"name": "PBEsol", "program": "VASP 6.6.1", "in_general": "The crystal is relaxed with density functional theory in VASP, a plane-wave PAW code, using PBEsol, a GGA functional, with spin. DFT starts from a learned potential's guess (PET-MAD or PET-OMat) where that lies near the starting structure, and from the starting structure too where the guess goes far. A few collinear magnetic orders are tried wherever a moment survives, and the relaxation keeps the starting symmetry unless such an order lowers it. All this is at 0 K, for perfectly ordered crystals, without zero-point energy, spin–orbit coupling, a Hubbard U or long-range dispersion forces. VASP gives the energies, forces and stresses, and our own optimiser moves the atoms and the cell, with the stress corrected for the finite cutoff."}, "structure": {"cell": {"a": 6.074}, "sites": [["Li", "4a", 0, 0, 0], ["Li", "4c", 0.25, 0.25, 0.25], ["Zn", "4b", 0.5, 0.5, 0.5], ["Ge", "4d", 0.75, 0.75, 0.75]], "relaxed_in": "PBEsol", "starting_structure": "a measured one from the Crystallography Open Database", "before_relaxation": {"space_group": "F-43m", "cell": {"a": 6.114}, "sites": [["Li", "4a", 0, 0, 0], ["Li", "4c", 0.25, 0.25, 0.25], ["Zn", "4b", 0.5, 0.5, 0.5], ["Ge", "4d", 0.75, 0.75, 0.75]]}}, "values": {"volume_Å3_per_atom": 14.01, "density_g_per_cm3": 4.5, "formation_energy_eV_per_atom": -0.346, "band_gap_eV": 0.0, "magnetic_order": "none"}, "measured": ["Measured at an unlisted temperature: a = 6.114 Å (Solid State Sciences 8, 208, 2006; COD 1528672). The relaxed volume is 1.9% smaller."], "notes_on_the_results": {"notes": ["Relaxed Li₂ZnGe: space group F-43m, 4 atoms in the primitive cell, 14.01 Å³ per atom, 4.50 g/cm³", "Neighbours: Li1 has 4 Li at 2.63 Å, 4 Ge at 2.63 Å and 6 Zn at 3.04 Å. Li2 has 4 Zn at 2.63 Å, 4 Li at 2.63 Å and 6 Ge at 3.04 Å. Zn has 10 Li (4 at 2.63 and 6 at 3.04 Å) and 4 Ge at 2.63 Å. Ge has 10 Li (4 at 2.63 and 6 at 3.04 Å) and 4 Zn at 2.63 Å.", "Formation energy: −0.346 eV per atom, from bcc Li (space group Im-3m), hcp Zn (space group P6_3/mmc) and Ge (space group Fd-3m).", "Magnetism: no moments survive from a start with parallel spins.", "Band gap (PBEsol): none, or under 0.05 eV, as the valence and conduction bands touch or nearly do. They are at most 0.01 eV apart, and the search goes no further. The density of states at the Fermi level, averaged over about 0.1 eV, is under 0.02 per eV per atom."]}, "run_times": {"this_calculation": ["VASP, PBEsol single point (4 atoms, 5×5×5 k-mesh, spin-polarised, light settings): 9 s on 16 vCPUs (AMD EPYC).", "The learned potential PET-OMat, finite-difference Hessian to precondition DFT's relaxation, 3 runs (4 atoms): 9 s each on 4 vCPUs, summing to 27 s.", "VASP, PBEsol relaxation, 3 runs (4 atoms, 3 steps): from 15 s (6×6×6 k-mesh) to 26 s (2,000 k-points) on 16 vCPUs (AMD EPYC), summing to 57 s.", "VASP, PBEsol single point with band energies (4 atoms, 9×9×9 k-mesh, bands at 318 k-points): 27 s on 16 vCPUs (AMD EPYC).", "Together these used 27 vCPU-minutes."]}}